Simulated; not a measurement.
{"formula": "BaAu6Al2Sn2", "space_group": "P-1", "property": "plasma frequency and Fermi velocity", "method": {"name": "r²SCAN", "program": "The DFT code and BoltzTraP2 26.3.1", "known_error": "In our tests on 28 metals, its plasma frequencies missed the measured ones by 13% in the median and were mostly too high, most of all in the magnets Fe and FeSn, at 1.7 and 2.6 times the measured."}, "notes": ["BoltzTraP2 interpolated the bands from 3650 irreducible k-points. The sums over the Fermi surface are at 300 K, without spin–orbit coupling. The plasma frequency is Drude's, unscreened. All electrons are taken to have one mean free path λ, which isn't calculated. Correlations that make electrons heavier are left out."], "structure": {"cell": {"a": 6.372, "b": 6.617, "c": 6.978, "alpha": 95.24, "beta": 116.21, "gamma": 95.21}, "sites": [["Ba", "1a", 0, 0, 0], ["Au", "2i", 0.0355, 0.483, 0.8167], ["Au", "2i", 0.2333, 0.0978, 0.641], ["Au", "2i", 0.4543, 0.787, 0.9185], ["Al", "2i", 0.1053, 0.7046, 0.5541], ["Sn", "2i", 0.4341, 0.5579, 0.2644]], "relaxed_in": "r²SCAN", "starting_structure": "a calculated one from the Alexandria database"}, "values": {"plasma_frequency_eV": 3.89, "rms_fermi_velocity_1e5_m_per_s": 6.46, "resistivity_times_mean_free_path_1e-16_ohm_m2": 23.0, "lowest_plasma_frequency_eV": 3.48, "highest_plasma_frequency_eV": 4.49, "resistivity_times_mean_free_path_along_best_axis_1e-16_ohm_m2": 18.4, "resistivity_times_mean_free_path_along_worst_axis_1e-16_ohm_m2": 26.9}, "ground_state": {"method": "r²SCAN", "program": "dft", "energy_above_hull_meV_per_atom": 87, "magnetic_order": "none"}, "notes_on_the_results": {"notes": ["The plasma frequency is 4.49 eV at 22° from [01−1], 3.62 at 22° from [111] and 3.48 at 4° from a, with a root mean square of 3.89. On their own k-mesh, these sums have 0.33 states per eV and atom at the Fermi level.", "The resistivity times λ is 18.4 × 10⁻¹⁶ Ω m² at 25° from [01−1], 25.7 at 16° from [1−1−1] and 26.9 at 23° from [110], with a harmonic mean of 23.0."]}, "run_times": {"this_property": ["r²SCAN single point with band energies, 10 runs (11 atoms, 180 k-points): from 16 s (bands at 320 k-points) to 81 s (bands at 1,217 k-points) on 16 vCPUs, summing to 5.7 min.", "BoltzTraP2, band interpolation and Boltzmann transport, 3 runs (11 atoms, 4 bands): from 4 s (170 irreducible k-points) to 8 s (1,250 irreducible k-points) on 4 vCPUs (AMD EPYC), summing to 18 s.", "BoltzTraP2, band interpolation and Boltzmann transport (11 atoms, 4 bands, 3,650 irreducible k-points): 25 s on 32 vCPUs (AMD EPYC).", "Together these used 1.8 vCPU-hours."]}}